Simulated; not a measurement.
{"fragment": "NH2", "formula": "H2N", "face": "Mo(321)", "about": "Part of a network of reactions for the thermal atomic layer deposition of Mo on itself. The slab was cut from the crystal at rev-vdW-DF2's lattice (a = 3.149 Å), and is 8.2 Å thick, with its lowest 45% of atoms held. It has narrow (110) terraces, between close-packed steps. In rev-vdW-DF2's tests of this slab with Cl, CO and an adatom, a finer k-mesh than the energies' moved an energy of adsorption by up to 0.02 eV (0.9%), a wider cell (where the site was the same) by 0.010 eV (0.5%), and more held layers by 0.007 eV (0.4%), where the percentages are of those energies' mean size.", "method": "Plane-wave PAW DFT. rev-vdW-DF2 made the structures and vibrations, from starts that learned potentials proposed, and r²SCAN+rVV10, optB88-vdW and RPBE are single points on those structures. optB88-vdW is close kin to rev-vdW-DF2, so their agreement shows little, and RPBE has no dispersion, so it binds large fragments too weakly. A star marks what is adsorbed. Each fragment is alone in its cell on a clean face, where a film that grows is crowded and rough. Energies are electronic, with no zero-point energy unless they say so. The slab is Mo66, with its lowest 30 atoms held, in a cell of 1.11 nm² by 25 Å, with a dipole correction. Its k-mesh is 2×2 shifted for structures and 3×3 for energies, which are extrapolated from a Gaussian smearing of 0.2 eV. Each energy had a search for lower electronic states. rev-vdW-DF2's also tested for a magnet, and the other methods have spin only where it found one. Free molecules and solids were relaxed in rev-vdW-DF2 too, in cells and meshes of their own, and each method has one cutoff for them and the slab. Atoms count as bonded within 1.22 times the sum of their covalent radii plus 0.1 Å, and hollows of different stacking aren't told apart. Wavenumbers are with the slab held still, so by the reduced mass the stretch of a bond to one of its atoms is too low, by up to about half where that atom is much the lighter.", "search": "The learned potential PET-MAD relaxed 32 starts, which were made by docking it at random sites. It then tried 16 changes to the lowest. Another learned potential relaxed 96 more starts. DFT relaxed 2 of the proposed structures.", "known_errors": ["Against 9 binding energies of H, O and small molecules on Ru, Rh and Ir, derived from measurements, the mean absolute error was 0.33 eV (29% of the mean size) in rev-vdW-DF2, 0.49 (43%) in r²SCAN+rVV10, 0.33 (29%) in optB88-vdW and 0.29 (25%) in RPBE. In rev-vdW-DF2, all of them were too strong. RPBE's error is mostly that of NH₃ and two alkanes, which it binds too weakly or not at all. In rev-vdW-DF2, 7 differences between them of over 0.2 eV (0.61 on average) were 25% off, and 100% had the right sign. So rev-vdW-DF2 missed our pass mark (0.2 eV and 25%, with differences under 50% off and 85% right in sign). Trends between faces are barely tested. No measured case had a halogen, a precursor or a large ligand, or was on Mo or a compound.", "A random 75 early fragments were searched again, about three times as hard and from another seed. In rev-vdW-DF2 that found a state over 0.1 eV lower (3% of a mean formation energy) in 6 of them, by at most 0.8 eV. The larger ones among them had had about 50 to 65 starts on PET-MAD, where later ones have 112."], "formation_energy_eV": {"reaction": "NH3(g) → NH2* + 0.5 H2(g)", "rev-vdW-DF2": -1.72, "r²SCAN+rVV10": -1.87, "optB88-vdW": -1.75, "RPBE": -1.31, "range": "0.56 eV, 34% of their mean size (0.15 eV without RPBE)", "signs": "agree"}, "in_rev-vdW-DF2": {"bonded": "N to 2 Mo", "bonds_to_the_slab_Å": {"N1–Mo(s)": [2.15, 2.16]}, "own_bonds_Å": {"N1–H2": 1.03, "N1–H3": 1.02}, "bader_charge_e": -0.51, "bader_charges_e": {"N1": -1.23, "H2": 0.36, "H3": 0.36}, "work_function_eV": {"clean": 4.45, "with_it": 4.12}, "d_band_centre_of_the_bonded_atoms_when_clean_eV": -0.15, "largest_move_of_a_slab_atom_Å": 0.11, "wavenumbers_cm-1": "119 312 474 548 644 673 1474 3336 3423", "poses_and_their_eV_above_it_on_the_structures_mesh": [["N to 2 Mo", 0.0], ["N to 2 Mo", 0.63]], "structure_Å": "N1 0.00 0.00 1.71; H2 0.63 0.67 2.16; H3 -0.49 -0.52 2.45; Mo(s) -1.18 0.82 0.09; Mo(s) 0.81 -1.12 0.07"}, "run_times": ["a search for a fragment's poses with the learned potential PET-MAD (69 atoms): 84 s on 16 vCPUs (AMD EPYC).", "relaxations with a learned potential, and not DFT (69 atoms): 9 s on one shared H100.", "rev-vdW-DF2 relaxation of a slab, 3 runs (66 to 69 atoms): 29 to 118 s each on 16 vCPUs (AMD EPYC, Intel Xeon).", "rev-vdW-DF2 single point on a slab, with a search for lower electronic states, 3 runs (66 to 69 atoms): 16 to 477 s each on 16 vCPUs (AMD EPYC).", "r²SCAN+rVV10 single point on a slab, with a search for lower electronic states, 2 runs (66 to 69 atoms): 117 to 206 s each on 16 vCPUs (AMD EPYC).", "optB88-vdW single point on a slab, with a search for lower electronic states, 2 runs (66 to 69 atoms): 36 to 88 s each on 16 vCPUs (AMD EPYC).", "RPBE single point on a slab, with a search for lower electronic states, 2 runs (66 to 69 atoms): 34 to 66 s each on 16 vCPUs (AMD EPYC).", "rev-vdW-DF2 force constants of an adsorbate by finite differences in the DFT code (69 atoms): 341 s on 16 vCPUs (AMD EPYC)."]}